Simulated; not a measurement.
{"formula": "Sc5Ag", "space_group": "P4/mmm", "property": "optical response and colour of a metal", "method": {"name": "r²SCAN", "program": "dft", "known_error": "In our tests on 21 metals, its reflectance near 633 nm missed the measured one by 4 percentage points in the median, but by 19 to 28 in copper, TiN and AuAl₂, and in an earlier test by 38 in VN."}, "notes": ["The spectrum is that of independent particles, without local fields or spin–orbit coupling. The free electrons' damping isn't calculated, but taken as 0.1 eV. The transitions between bands are smeared by 0.1 eV, and their lifetimes, which would smooth peaks and dips, are left out.", "A reflectance is a flat surface's at normal incidence, and the colour is that of its mirror reflection in daylight. They and ε are means over polarisations. The film is free-standing and has that mean ε, and the sunlight is AM1.5G. The sphere is far smaller than the wavelength, and a value for a range is a mean over photon energy.", "These are the figures of the magnetic order that is given, and can change much with that order. The plasma energy and colour can be far off if the moments are false.", "The lowest plasmon is taken as the first energy at which ε₁ rises through zero with an ε₂ under 2, or under 5 if that zero is sharp. The strongest peak of energy loss can lie far higher. Over 8 eV ε₁ often grazes zero, so the plasmon can be many eV wide, and another zero could have counted. Its energy hasn't been tested against measurement.", "The remaining notes are on the crystal's structure and ground state.", "r²SCAN can give a metal moments that are too large, or that the real one lacks, and can choose the wrong order."], "caution": "The crystal's structure or ground state is in some doubt; see the notes after the results.", "values": {"unscreened_plasma_energy_of_free_electrons_eV": 2.91, "least_unscreened_plasma_energy_over_polarisations_eV": 1.75, "polarisation_of_plasmon_and_onset": "across c", "lowest_plasmon_eV": 12.59, "interband_onset_eV": null, "reflectance_percent": {"450 nm": 46, "550 nm": 50, "633 nm": 49, "650 nm": 50}, "permittivity_at_633_nm": {"ε1": -0.93, "ε2": 14}, "interband_ε2": {"0.5 eV": 39, "0.75 eV": 29, "1 eV": 28, "1.25 eV": 24, "1.5 eV": 19, "2 eV": 13, "3 eV": 8.7, "5 eV": 3.7}, "plasmonic_quality_−ε1/ε2_at_633_nm": 0.07, "colour_CIELAB": {"L*": 76, "a*": -2, "b*": 3, "C*": 4}, "sunlight_absorbed_by_an_opaque_piece_percent": 47, "daylight_through_a_10_nm_film_percent": 33, "width_of_hyperbolic_range_eV": 0.0, "absorption_of_a_small_sphere_in_water_um2_per_um3": {"400 to 700 nm": 23, "700 to 1350 nm": 6.8}, "mean_interband_ε2_from_800_to_2500_nm": 27}, "structure": {"cell": {"a": 3.427, "c": 11.932}, "sites": [["Sc", "1a", 0, 0, 0], ["Sc", "2g", 0, 0, 0.3566], ["Sc", "2h", 0.5, 0.5, 0.1807], ["Ag", "1d", 0.5, 0.5, 0.5]], "relaxed_in": "r²SCAN", "starting_structure": "a calculated one from the Alexandria database"}, "ground_state": {"method": "r²SCAN", "program": "dft", "energy_above_hull_meV_per_atom": 50, "magnetic_order": "ferrimagnetic", "kind_of_order_is_decided_in_this_method": false}, "notes_on_the_results": {"notes": ["The free electrons' plasma energy is 2.91 eV (3.3 across c and 1.8 along c). The plasmon is given for light polarised across c, where the crystal conducts best. That polarisation's ε₁ first rises through zero at 5.14 eV, but with an ε₂ of 3.7 that is too damped to count as a plasmon. With such a loss a zero counts only if its width is under a fifth of its energy, and this one's width is 2.07 eV. The lowest zero that is sharp, or has little loss, is the plasmon at 12.59 eV.", "Up to 8 eV, the mean ε₂ of the transitions between bands has a local peak of 6.2 at 6.2 eV. For light polarised across c, the ε₂ of the transitions between bands is already over 1 at 0.3 eV, the lowest energy that is looked at, so no onset is given. A clear window, in which it stays under 1 just above the plasmon, is looked for only where the plasmon lies under 5 eV.", "At 633 nm, by axis, ε is −1.8 + 14i across c and 0.77 + 14i along c. Depending on the polarisation, it reflects 50% across c and 47% along c, a contrast of 4 points by the unrounded values.", "Between 0.5 and 5 eV, a small sphere of it in water absorbs with its most prominent peak at 4.76 eV, where its cross-section for each volume is 96 μm² per μm³ and ε is −1.9 + 3.5i for the polarisation that absorbs most. The sphere's plasmon needs ε₁ near −3.5 and a small ε₂.", "From 0.3 eV, the lowest energy that is looked at, to 1.21 eV, ε₁ is negative for one polarisation and positive for another, and that is the widest of several such stretches. But to count as hyperbolic it has to be larger in size than ε₂ in both, and no such range is 0.05 eV wide. Within that stretch it comes nearest at 0.63 eV, where ε is −14 + 36i across c and 12 + 33i along c.", "The remaining notes are on the crystal's structure and ground state.", "The magnetic order is undecided, since the lowest states are too close to rank with confidence."]}, "run_times": {"this_property": ["r²SCAN single point with independent-particle optics (6 atoms, 676 k-points, 338-point k-mesh for the optics, 105 bands, k·p interpolation between the k-points, spin-polarised): 2.7 min on 4 vCPUs (AMD EPYC)."]}}